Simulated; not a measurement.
{"formula": "RbBaMnO4", "space_group": "Pnma", "property": "magnetic ground state among collinear orders", "method": {"name": "r²SCAN+U (U = 1.7 eV on Mn)", "program": "dft", "known_error": "On oxides and halides with a U in our tests, it told rightly whether a magnet has a net moment or is an antiferromagnet in 158 of 184, missed measured ordered moments by 0.3 μB on average, and gave an order to 10 of 11 that really have none. Its competing phases and elements may have used one too. Put on one zero, their energies agreed within 0.13 meV per atom in nine of ten, but about one magnetic run in fifty ended in another state."}, "notes": ["The moments are spins alone, and a site's is that within a sphere whose radius is about 0.4 of its atom's shortest bond.", "A label such as O1 counts that element's sites, in the structure's order.", "In our tests on oxides, the gap in r²SCAN with a U missed measured ones by 0.5 eV on average, and was about as often too wide as too narrow."], "caution": "Some of these results are doubtful; see the notes after them.", "values": {"magnetic_order": "ferromagnetic", "kind_of_order_is_decided_in_this_method": false, "net_moment_μB_per_formula_unit": 2.0, "magnetisation_T": 0.19, "site_moments_μB": {"Mn": 1.53, "O1": 0.04, "O2": 0.03}, "list_of_orders": [{"order": "parallel spins", "energy_meV_per_magnetic_atom": 0}, {"order": "spins opposed in all of the Mn–Mn pairs at 4.99 Å and none at 5.24 Å", "energy_meV_per_magnetic_atom": 0.3}, {"order": "spins opposed in all of the Mn–Mn pairs at 4.99 Å and half at 5.24 Å", "energy_meV_per_magnetic_atom": 0.4}, {"order": "spins opposed in half of the Mn–Mn pairs at 4.99 Å and half at 5.24 Å", "energy_meV_per_magnetic_atom": 0.5}]}, "structure": {"cell": {"a": 7.905, "b": 5.876, "c": 10.315}, "sites": [["Rb", "4c", 0.1547, 0.25, 0.0852], ["Ba", "4c", 0.4939, 0.25, 0.8075], ["Mn", "4c", 0.2303, 0.25, 0.4165], ["O", "4c", 0.0171, 0.25, 0.4204], ["O", "4c", 0.303, 0.25, 0.5714], ["O", "8d", 0.2039, 0.5122, 0.8392]], "relaxed_in": "r²SCAN+U (U = 1.7 eV on Mn)", "starting_structure": "a calculated one from the Materials Project"}, "ground_state": {"method": "r²SCAN+U", "program": "dft", "energy_above_hull_meV_per_atom": 0}, "notes_on_the_results": {"notes": ["By their coarse meshes of k-points, the list's energies can be several meV off.", "The lowest orders that were compared lie within 1 meV per magnetic atom of each other, so in this method the crystal would order only below about 10 K, if at all, unless other pairs of spins couple more strongly.", "The magnetic order is undecided, since the lowest states are too close to rank with confidence. One of them has opposed spins and no net moment, and the values are for another.", "This is the lowest state found from 11 collinear starts. The list's distances and energies, per Mn, are from rougher runs with fewer k-points, on the structure relaxed from parallel spins. With the full k-points, and relaxed only where that promised a gain, the best other state lies 0.3 meV per Mn higher. The gap depends on the order: in r²SCAN+U and on the same k-points, another state, with opposed spins and no net moment, has a gap that is 0.11 eV wider. In the rougher runs, an opposed order at +0.5 meV per Mn has a gap in r²SCAN+U that is 0.30 eV wider than parallel spins'. The list leaves out further states, from +0.5 up.", "The electrons with a U may settle in several states, and this is the lowest that a search found in this cell."]}}